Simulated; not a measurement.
{"formula": "CaSiO3", "space_group": "P-1", "property": "point defect", "of": {"defect": "interstitial H"}, "method": {"name": "r²SCAN supercell at one k-point, searched from several starting structures in PBEsol, corrected for its size, and set against HSE06's band edges", "program": "VASP 6.6.1, with our DFT code for the band edges and the permittivity, and pydefect 0.10.1 for the correction", "known_error": "Hydrogen's levels were 0.07 eV from measured ones on average in eight semiconductors, though in wide gaps it came out deep where a shallow state is also seen; formation energies were 0.5 eV off for Schottky and Frenkel pairs, nearly all in halides, and a like calculation of neutral oxygen vacancies was 0.8 eV off."}, "notes": ["Charges from +1 to −1 were calculated, in a supercell of 60 atoms whose images lie 9.5 Å apart. There, at one mean-value k-point, away from Γ, VASP relaxed eleven defect structures with PBEsol, and then, with r²SCAN, the best at each charge that the defect held. A relaxation stops, often at its first step in the second functional, once it is predicted to gain under 4 meV more in the first or 8 meV in the second, and that gain is counted. One that runs out of steps may have up to 50 meV left. The size correction (after Kumagai and Oba) uses a static permittivity of 6.8 to 7.3 by axis.", "Only its likeliest places were calculated, so a lower one may have been missed. Only the nearest neighbours are listed, so longer bonds may be left out. HSE06 often makes so wide a gap too narrow, by a few tenths of an eV or, in the widest, by over 2 eV, so levels may lie further from one edge or both than is given, and one just inside the true gap may be missed. The edges' error also passes into the formation energies of charged states, and of those with a shallow or localised carrier.", "The remaining notes are on the crystal's structure and ground state.", "The gap in r²SCAN is typically 20 to 30% too narrow, by our tests."], "values": {"host_band_gap_eV": 6.66, "stable_charges": [1, -1], "transition_levels": [{"charges": "+1/-1", "above_valence_band_eV": 4.46, "below_conduction_band_eV": 2.2}], "formation_energy_with_fermi_level_at_valence_band_top_eV": {"+1": -2.27, "0": 3.18, "-1": 6.66}, "formation_energy_with_fermi_level_in_mid_gap_eV": 1.06, "growth_for_these_energies": {"favours_the_defect": "most", "chemical_potentials_from_elements_at_0_K_eV": {"H": -0.71}, "in_equilibrium_with": ["H₂ gas at 1000 K and 1 bar"]}}, "structure": {"cell": {"a": 7.075, "b": 7.32, "c": 7.925, "alpha": 103.42, "beta": 95.33, "gamma": 90.05}, "sites": [["Ca", "2i", 0.0289, 0.2509, 0.0054], ["Ca", "2i", 0.2602, 0.9235, 0.6996], ["Ca", "2i", 0.2633, 0.4293, 0.7039], ["Si", "2i", 0.2302, 0.5462, 0.3152], ["Si", "2i", 0.2308, 0.1119, 0.3149], ["Si", "2i", 0.4434, 0.7763, 0.103], ["O", "2i", 0.0346, 0.5634, 0.1983], ["O", "2i", 0.0357, 0.036, 0.1963], ["O", "2i", 0.2348, 0.1266, 0.5183], ["O", "2i", 0.2358, 0.6328, 0.5199], ["O", "2i", 0.2724, 0.3208, 0.2801], ["O", "2i", 0.2998, 0.731, 0.9288], ["O", "2i", 0.3298, 0.2267, 0.9021], ["O", "2i", 0.4063, 0.6293, 0.2296], ["O", "2i", 0.4075, 0.9877, 0.2273]], "relaxed_in": "r²SCAN", "starting_structure": "a measured one from the Crystallography Open Database"}, "ground_state": {"method": "r²SCAN", "program": "our DFT code", "energy_above_hull_meV_per_atom": 0, "magnetic_order": "none"}, "notes_on_the_results": {"notes": ["Aligned by the mean electrostatic potential, HSE06's valence-band top lies 0.80 eV below r²SCAN's, and its conduction-band bottom 0.30 eV above r²SCAN's, whose gap is 5.56 eV with the supercell's settings. Unless it is said below, a deep level stays put while those edges move, so its depth changes by that edge's shift.", "The level (+1/−1) takes more than one electron at once (negative U), and there the charge 0 lies 0.99 eV higher.", "At a charge of +1, it has 1 O at 1.03 Å. At a charge of −1, it has 1 Si at 1.62 Å.", "H₂ is taken as no richer than at 1000 K and 1 bar, and all else is at 0 K. Steam and hydrogen's other gaseous compounds are counted only as solids at 0 K, so in a crystal that hydrogen reduces easily the true formation energy is higher. With the Fermi level less than 2.27 eV above the valence-band top, or less than 0.01 eV below the conduction-band bottom, its energy is below zero, so it would form until it had pushed the Fermi level back."]}, "run_times": {"this_property": ["Our DFT code, r²SCAN single point (30 atoms, 24 k-points): 17 s on 4 vCPUs (AMD EPYC).", "Our DFT code, HSE06 single point with band energies (30 atoms, 18 k-points, bands at 1 k-point): 2.3 min on 16 vCPUs (AMD EPYC).", "Our DFT code, r²SCAN single point with band energies (30 atoms, 48 k-points, bands at 4 k-points): 10 s on 16 vCPUs (AMD EPYC).", "Our DFT code, r²SCAN DFPT Γ-point phonons, permittivity and Born charges with their ground state (30 atoms, 24 k-points, further k-points of its own for the field's response): 79 s on 16 vCPUs (Intel Xeon).", "pydefect, finite-size charge corrections, 11 runs: 2 s each on 4 vCPUs, summing to 22 s.", "Its runs, timed or not, include those on the perfect crystal, and any on an element, but not those behind its hull of competing phases."]}}